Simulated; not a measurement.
{"formula": "LaPd2Al", "space_group": "Pnma", "property": "optical response and colour of a metal", "method": {"name": "r²SCAN", "program": "dft", "known_error": "In our tests on 21 metals, its reflectance near 633 nm missed the measured one by 4 percentage points in the median, but by 19 to 28 in copper, TiN and AuAl₂, and in an earlier test by 38 in VN."}, "notes": ["The spectrum is that of independent particles, without local fields or spin–orbit coupling. The free electrons' damping isn't calculated, but taken as 0.1 eV. The transitions between bands are smeared by 0.1 eV, and their lifetimes, which would smooth peaks and dips, are left out.", "A reflectance is a flat surface's at normal incidence, and the colour is that of its mirror reflection in daylight. They and ε are means over polarisations. The film is free-standing and has that mean ε, and the sunlight is AM1.5G. The sphere is far smaller than the wavelength, and a value for a range is a mean over photon energy.", "r²SCAN misplaces the f levels of La, so the transitions from or to them are unreliable.", "The lowest plasmon is taken as the first energy at which ε₁ rises through zero with an ε₂ under 2, or under 5 if that zero is sharp. The strongest peak of energy loss can lie far higher. Over 8 eV ε₁ often grazes zero, so the plasmon can be many eV wide, and another zero could have counted. Its energy hasn't been tested against measurement."], "values": {"unscreened_plasma_energy_of_free_electrons_eV": 2.72, "least_unscreened_plasma_energy_over_polarisations_eV": 2.58, "polarisation_of_plasmon_and_onset": "along b", "lowest_plasmon_eV": 11.71, "interband_onset_eV": null, "reflectance_percent": {"450 nm": 50, "550 nm": 53, "633 nm": 58, "650 nm": 58}, "permittivity_at_633_nm": {"ε1": -3.7, "ε2": 20}, "interband_ε2": {"0.5 eV": 69, "0.75 eV": 43, "1 eV": 38, "1.25 eV": 26, "1.5 eV": 27, "2 eV": 19, "3 eV": 12, "5 eV": 6.0}, "plasmonic_quality_−ε1/ε2_at_633_nm": 0.19, "colour_CIELAB": {"L*": 78, "a*": 2, "b*": 4, "C*": 5}, "sunlight_absorbed_by_an_opaque_piece_percent": 42, "daylight_through_a_10_nm_film_percent": 27, "width_of_hyperbolic_range_eV": 0.0, "absorption_of_a_small_sphere_in_water_um2_per_um3": {"400 to 700 nm": 18, "700 to 1350 nm": 5.3}, "mean_interband_ε2_from_800_to_2500_nm": 38}, "structure": {"cell": {"a": 7.611, "b": 6.99, "c": 6.025}, "sites": [["La", "4c", 0.0325, 0.25, 0.1585], ["Pd", "8d", 0.1735, 0.0528, 0.5872], ["Al", "4c", 0.3774, 0.25, 0.8423]], "relaxed_in": "r²SCAN", "starting_structure": "a calculated one from the Alexandria database"}, "ground_state": {"method": "r²SCAN", "program": "dft", "energy_above_hull_meV_per_atom": 0, "magnetic_order": "none"}, "notes_on_the_results": {"notes": ["The free electrons' plasma energy is 2.72 eV (2.7 along a, 2.9 along b and 2.6 along c). The plasmon is given for light polarised along b, where the crystal conducts best. That polarisation's ε₁ first rises through zero at 1.81 eV, but with an ε₂ of 16 that is too damped to count as a plasmon. The lowest zero that is sharp, or has little loss, is the plasmon at 11.71 eV.", "For light polarised along b, the ε₂ of the transitions between bands is already over 1 at 0.3 eV, the lowest energy that is looked at, so no onset is given. A clear window, in which it stays under 1 just above the plasmon, is looked for only where the plasmon lies under 5 eV.", "At 633 nm, by axis, ε is −11 + 17i along a, 1.3 + 16i along b and −2.0 + 27i along c. Depending on the polarisation, it reflects 66% along a, 49% along b and 60% along c, a contrast of 17 points.", "The absorption of a small sphere of it in water has no strong, clear peak between 0.5 and 5 eV, but rises to 78 μm² per μm³ by 5 eV. The sphere's plasmon needs ε₁ near −3.5 and a small ε₂.", "From 1.13 eV to 2.56 eV, ε₁ is negative for one polarisation and positive for another, and that is the widest of several such stretches. But to count as hyperbolic it has to be larger in size than ε₂ in both, and no such range is 0.05 eV wide. Within that stretch it comes nearest at 1.62 eV, where ε is −9.3 + 34i along a, −0.84 + 19i along b and 6.2 + 24i along c."]}, "run_times": {"this_property": ["r²SCAN single point with independent-particle optics (16 atoms, 200 k-points, 100-point k-mesh for the optics, 282 bands, k·p interpolation between the k-points): 2.0 min on 16 vCPUs (Intel Xeon)."]}}